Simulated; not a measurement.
{"formula": "BiVO4", "space_group": "Pbcn", "property": "lattice thermal conductivity", "of": {"temperature_K": 600}, "method": {"name": "the phonons' Boltzmann equation with three-phonon, four-phonon and isotope scattering, and wave-like tunnelling between branches, on forces from r²SCAN", "program": "The DFT code, phono3py 4.13 and FourPhonon 1.3, with our own scripts for the force constants", "known_error": "In our tests near 300 K, some in PBEsol, crystals that were too anharmonic for this method or had imaginary modes came out at 0.3 to 4 times the measured value."}, "notes": ["Wavevectors q are in the reciprocal axes of the conventional cell.", "The vibrations are calculated without spin–orbit coupling, which can shift them with such heavy atoms.", "The remaining notes are on the crystal's structure and ground state.", "A real form can lie above another if it is made at high pressure or temperature. DFT can also misrank two forms, as r²SCAN puts rutile above anatase, and hcp Co above bcc.", "With spin–orbit coupling a gap in r²SCAN is usually too narrow, so it needn't be nearer the real one than the gap without."], "caution": "Some of these results are doubtful; see the notes after them.", "values": {"conductivity_W_per_m_K": null}, "structure": {"cell": {"a": 5.023, "b": 11.979, "c": 5.307}, "sites": [["Bi", "4c", 0, 0.1148, 0.25], ["V", "4c", 0, 0.3935, 0.25], ["O", "8d", 0.1467, 0.3076, 0.0436], ["O", "8d", 0.2442, 0.0343, 0.9154]], "relaxed_in": "r²SCAN", "starting_structure": "a measured one from the Crystallography Open Database"}, "ground_state": {"method": "r²SCAN", "program": "dft", "energy_above_hull_meV_per_atom": 8, "magnetic_order": "none"}, "notes_on_the_results": {"notes": ["The conductivity isn't settled, since at 600 K the calculated widths of its phonons are on average 12.6% of their frequencies, and we trust this perturbation theory only up to 8%. Without four-phonon scattering, whose calculated rates are unsure once they are so high, the mean width would be 8.4%. The fitted force constants give no imaginary phonon.", "The solution itself came to 1.12 W/(m K), as a mean over directions. That and the figures below may be far off, and count as no values. In our tests, crystals that were too anharmonic mostly came out at 0.4 to 0.9 times their measured conductivities, but CuI at 4 times. The force constants were fitted to the forces in 58 randomly displaced supercells, with Born charges found by perturbation theory with r²SCAN.", "By direction, the solution came to 1.18 W/(m K) along a, 0.83 along b and 1.35 along c.", "The heat capacity is 2.87 MJ/(m³ K). In displacements as large as classical thermal motion's, the cubic forces are 20% of the harmonic ones. The strongest bonds set that figure, which says little of a loosely held atom. Over all the modes, most of which carry little heat, the phonons' widths are on average 12.6% of their frequencies, and would be 8.4% without four-phonon scattering. Four-phonon collisions make 31% of the scattering of those that carry the heat.", "Half of the heat is carried by phonons below 162 cm⁻¹, and nine tenths below 729, in a spectrum that reaches 899 and whose widest gap runs from 486 to 634. Half is carried by free paths of over 0.43 nm, in modes that hold 8.7% of the heat capacity. Half is carried by phonons that are faster than 1.9 km/s, and half by those that live longer than 0.24 ps. These medians follow whichever modes still carry the heat, so more scattering can raise them.", "By frequency, in steps of 100 cm⁻¹ from zero, the shares of the heat are 42, 14, 12, 11, 5, 0, 4, 6 and 5%. By branch, counted from the lowest at each wavevector, the first 6 carry 11, 10, 5, 3, 5 and 2%, and the other 66 together 65%.", "These are the 8 modes with the largest shares of the heat on this mesh of 243 wavevectors, each with its number of equivalent wavevectors, its frequency, speed and lifetime, and their joint share: branch 2 at q = (1/9, 0, 1/9), ×4, 24 cm⁻¹, 2.2 km/s, 7.6 ps, 3.0%; branch 3 at q = (0, 0, 1/9), ×2, 30 cm⁻¹, 3.8 km/s, 3.9 ps, 2.4%; branch 1 at q = (1/9, 1/3, 1/9), ×8, 28 cm⁻¹, 1.9 km/s, 3.0 ps, 1.9%; branch 1 at q = (0, 0, 1/9), ×2, 13 cm⁻¹, 2.0 km/s, 11 ps, 1.7%; branch 5 at q = (0, 1/3, 0), ×2, 41 cm⁻¹, 4.0 km/s, 1.6 ps, 1.7%; branch 1 at q = (1/9, 0, 1/9), ×4, 21 cm⁻¹, 2.1 km/s, 3.7 ps, 1.3%; branch 2 at q = (0, 0, 1/9), ×2, 21 cm⁻¹, 2.6 km/s, 4.1 ps, 1.2%; branch 2 at q = (1/9, 1/3, 0), ×4, 26 cm⁻¹, 2.1 km/s, 2.6 ps, 1.1%. The modes nearest Γ also stand for the longer waves that the mesh misses, so their shares, and those of the lowest frequencies, depend on the mesh. The four-phonon rates are sampled at random, so the lifetime and share of a mode that is scattered mostly that way can be far off.", "It would be 20% higher without four-phonon scattering, the same with one isotope of each element, and the same by relaxation times, which treat every collision as resisting the flow. Tunnelling between modes gives 65% of it, or 0.73 W/(m K), which is left out of the shares of the heat above. Tunnelling isn't calculated again for any figure in grains, with one isotope or without four-phonon scattering. Our own correction for the longest sound waves, which phono3py's mesh samples poorly, gives 3% of the conductivity. In grains of 100 nm, whose walls scatter every phonon, it is 1.11 W/(m K), or 99% as much.", "At 600 K its phonons are strongly damped. Heat then also shifts their frequencies, which is left out, and can change the value by a third or more.", "A separate calculation of its harmonic spectrum, by frozen waves, found no imaginary mode at its own wavevectors.", "The remaining notes are on the crystal's structure and ground state.", "The crystal lies 8 meV per atom above another structure of this formula, one from the Materials Project in space group I4_1/a.", "Without spin–orbit coupling, a wide gap in r²SCAN of an oxide of Bi is typically within about 10% of the measured edge of absorption."]}, "run_times": {"this_property": ["Drawing of randomly displaced supercells: 2 s on 4 vCPUs (Intel Xeon).", "r²SCAN single point, 62 runs: from 7 s (96 atoms, 2 k-points) to 45 s (120 atoms, 2×2×2 k-mesh) on 16 vCPUs, summing to 16 min.", "r²SCAN DFPT permittivity and Born charges with their ground state (24 atoms, 48 k-points, further k-points of its own for the field's response): 24 s on 16 vCPUs (AMD EPYC).", "phono3py and FourPhonon, phonon Boltzmann transport with three-phonon scattering and randomly sampled four-phonon processes, after a fit of force constants to given forces (24 atoms, 243 three-phonon q-points): 5.4 min on 16 vCPUs (Intel Xeon).", "Together these used 5.9 vCPU-hours."]}}